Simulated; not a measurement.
{"formula": "Fe3Cr2P6TeO24", "space_group": "R3", "property": "orbital make-up of the electronic states", "method": {"name": "r²SCAN+U (U = 2.5 eV on Fe and 1 eV on Cr), with Löwdin's projections of the states", "program": "our DFT code", "known_error": "In our tests on eleven compounds of Cr to Ni, VASP's U, which acts on other orbitals than our DFT code's, gave the d states 1 to 9 points more of the valence edge, in one made the lowest empty state another band's, and moved the d states' centre up by up to 0.4 eV and the anion's p down by up to 0.6 in the five where those were compared, while another choice of orbitals often changes a share by 10 to 60% of itself."}, "notes": ["Our DFT code projects the states on free atoms' orbitals, made orthogonal by Löwdin's method, and our own script averages over energy, so counts and shares are approximate.", "A shell's centre is the mean energy of the middle 80% of its filled states, over all its element's atoms, and its marks are the means around their 10% and 90% points. Its count includes its share of the bonds, so a formally empty shell has one too.", "Energies are from the valence-band top, and states are counted down to −12 eV, or −17 for Te 5s. A shell may have gaps between its marks, so its centre is a mean and needn't be a level. Weight in a distant band can pull a mark far out, and the centre too.", "The U lowers the filled states of the shell that it acts on and raises the empty ones, so these figures depend on its size.", "The shares of the highest filled and the lowest empty state are means over any states that are degenerate with them. Those within 0.3 eV can differ, since a flatter band nearby can outweigh that state.", "The rest of the states lies in shells that aren't named, such as most elements' outer s, or in no orbital, as between the atoms. Most metals' empty p shells aren't projected on, so their neighbours' counts and shares take in part of that weight.", "These states are calculated without spin–orbit coupling, which would split Te 5p.", "The remaining notes are on the crystal's structure and ground state.", "In our tests on oxides, the gap in r²SCAN with a U missed measured ones by 0.5 eV on average, and was about as often too wide as too narrow.", "r²SCAN+U can choose the wrong magnetic order, or give one to a crystal that really has none."], "caution": "Some of these results are doubtful; see the notes after them.", "structure": {"cell": {"a": 8.697, "c": 19.489}, "sites": [["Fe", "3a", 0, 0, 0], ["Fe", "3a", 0, 0, 0.2022], ["Fe", "3a", 0, 0, 0.5069], ["Cr", "3a", 0, 0, 0.3544], ["Cr", "3a", 0, 0, 0.8559], ["P", "9b", 0.0059, 0.6976, 0.0991], ["P", "9b", 0.0223, 0.3494, 0.2744], ["Te", "3a", 0, 0, 0.6999], ["O", "9b", -0.0119, 0.1566, 0.2801], ["O", "9b", 0.0032, 0.2488, 0.6802], ["O", "9b", 0.0072, 0.8363, 0.7788], ["O", "9b", 0.0072, 0.8024, 0.161], ["O", "9b", 0.1086, 0.6619, 0.6989], ["O", "9b", 0.1646, 0.4604, 0.2225], ["O", "9b", 0.1601, 0.4853, 0.5858], ["O", "9b", 0.1623, 0.6589, 0.0963]], "relaxed_in": "r²SCAN+U (U = 2.5 eV on Fe and 1 eV on Cr)", "starting_structure": "a calculated one from the Materials Project"}, "values": {"filled_shells": {"Fe 3d": {"electrons_per_atom": 5.8, "centre_eV": -6.17, "lower_mark_eV": -9.4, "upper_mark_eV": -1.8}, "Cr 3d": {"electrons_per_atom": 4.0, "centre_eV": -4.34, "lower_mark_eV": -7.7, "upper_mark_eV": -2.5}, "P 3p": {"electrons_per_atom": 1.0, "centre_eV": -7.13, "lower_mark_eV": -9.1, "upper_mark_eV": -4.2}, "Te 5s": {"electrons_per_atom": 1.7, "centre_eV": -10.43, "lower_mark_eV": -13.6, "upper_mark_eV": -1.7}, "Te 5p": {"electrons_per_atom": 1.8, "centre_eV": -7.44, "lower_mark_eV": -10.4, "upper_mark_eV": -3.5}, "O 2p": {"electrons_per_atom": 5.0, "centre_eV": -4.98, "lower_mark_eV": -8.8, "upper_mark_eV": -2.4}}, "shares_within_0.3_eV_of_the_valence_band_top_percent": {"Fe 3d": 88, "O 2p": 6, "Cr 3d": 2, "the rest": 4}, "shares_within_0.3_eV_of_the_conduction_band_bottom_percent": {"Fe 3d": 57, "Cr 3d": 25, "O 2p": 11, "P 3p": 1, "the rest": 5}, "shares_of_the_highest_filled_state_percent": {"Fe 3d": 88, "O 2p": 6, "Cr 3d": 2, "the rest": 4}, "shares_of_the_lowest_empty_state_percent": {"Cr 3d": 48, "Fe 3d": 30, "O 2p": 12, "P 3p": 1, "Te 5p": 1, "the rest": 9}}, "ground_state": {"method": "r²SCAN+U", "program": "our DFT code", "energy_above_hull_meV_per_atom": 87, "magnetic_order": "ferrimagnetic", "kind_of_order_is_decided_in_this_method": false}, "notes_on_the_results": {"notes": ["What a shell has below the lowest energy that is counted, as in the 2s bands of N, O and F, is left out, so its count can be short. That limit may run through a band here, so the marks and centres of Te 5p may depend on it.", "The remaining notes are on the crystal's structure and ground state.", "The crystal's relaxation moved far from the starting structure.", "The magnetic order is undecided, since the lowest states are too close to rank with confidence.", "The electrons with a U may settle in several states, and this is the lowest that a search found in this cell."]}, "run_times": {"this_property": ["Our DFT code, r²SCAN+U single point with density of states (36 atoms, 4×4×4 k-mesh, 8×8×8 k-mesh for the density of states, spin-polarised): 2.2 min on 16 vCPUs (AMD EPYC)."]}}